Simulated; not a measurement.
{"subject": "4H-SiC with Mn on 6.25% of the Si sites (3.0×10²¹ cm⁻³)", "series": ["Dopants on 6.25% of the Si sites of 4H-SiC (3.0×10²¹ cm⁻³)", "Mn on Si in 4H-SiC"], "host": {"name": "4H-SiC", "space_group": "P6_3mc", "conventional_vectors_ang": {"a": [1.539, -2.665, 0.0], "b": [-3.078, 0.0, 0.0], "c": [0.0, 0.0, -10.077]}, "about": "Its lattice was relaxed beforehand in our DFT code, with r²SCAN.", "conduction_edge_at": "M", "valence_edge_at": "Γ"}, "cell": {"about": "One neutral dopant in a periodic cell with the undoped lattice, so the dopants form an ordered array, all of them substitutional, with no pairs, clusters or compensating defects. It doesn't show whether so much can be dissolved, or how much of it would be active in a real sample. In particular, one neutral dopant can't form a negative DX centre by taking another's electron.", "formula": "Si15C16Mn", "nearest_dopants_apart_ang": 6.2, "vectors_ang": [[6.156, 0.0, 0.0], [-3.078, 5.331, 0.0], [0.0, 0.0, 10.077]]}, "structure": {"method": "r²SCAN in VASP 6.6.1 (our patched build), on a k-mesh of 4×4×4, shifted off Γ, with our own optimiser. PBEsol first relaxed 14 starts with no symmetry in a cell of 72 atoms: the dopant on each of the 2 distinct sites, and on the best one or two, with its neighbours moved out or in, with a bond broken in either of two ways, and shaken. r²SCAN then relaxed the lowest few there, each with the symmetry that it nearly had, and the best once more with no symmetry and a bond stretched. The lowest, and up to three others that might be lower at this concentration, were then relaxed in this cell. A form with less symmetry is taken only if it's lower by about 0.03 eV. In r²SCAN, a dopant whose valence differs from the replaced atom's began with a moment, and unless one is given lost it, or was lower without it. A hybrid's own relaxation, which wasn't run, might trap a carrier that this leaves free.", "known_error": "The search can miss a lower form for a dopant with two or more spare electrons. ", "site": "Si 2a, beside 4 C (quasi-cubic)", "point_group": "3m", "keeps_the_site's_symmetry": true, "dopant's_move_ang": 0.02, "bonds_ang": ["C 1.955", "C 1.955", "C 1.955", "C 1.970"], "moment_bohr_magnetons": 3.0, "the_replaced_atom's_bonds_ang": ["C 1.883", "C 1.883", "C 1.883", "C 1.889"], "atoms_near_the_dopant_ang": ["Mn 0.000 0.000 0.000", "C 0.000 -1.853 -0.624", "C -1.605 0.927 -0.624", "C 1.605 0.926 -0.624", "C 0.000 0.000 1.970"], "other_forms": [{"energy_over_it_eV": 0.02, "site": "Si 2b, beside 4 C (hexagonal)", "point_group": "3m", "keeps_the_site's_symmetry": true, "dopant's_move_ang": 0.0, "bonds_ang": ["C 1.952", "C 1.952", "C 1.952", "C 1.971"], "moment_bohr_magnetons": 3.0}], "notes": ["Another site or form lies close, and the other methods might prefer it."]}, "lattice_strain": {"method": "r²SCAN in VASP 6.6.1 (our patched build): the doped cell's stress, less the undoped cell's and corrected for the plane waves' cutoff and the forces left on its atoms, over the host's stiffness. This is the strain that would free the cell, to first order, averaged over the dopant's orientations. It includes the free carriers' own effect. The bands below are at the undoped lattice, and the gap's further change is the undoped host's under this strain, in r²SCAN.", "known_error": "Against measured lattices, for 17 dopants in Si, Ge, diamond, GaAs, GaSb and two oxides, the median error in the strain over the dopants' density was 0.25 Å³, or 9%, with every sign right, which passed our check. In those oxides, Nb's in SrTiO₃ was 1% too large, and Sn's in In₂O₃ 37% too small. It has no layered host.", "mean_linear_strain_percent": 0.301, "by_axis_percent": {"across c": 0.337, "along c": 0.228}, "linear_strain_over_the_dopants'_density_ang3": 0.99, "gap's_further_change_eV": 0.003}, "bands": {"method": "Each method is a self-consistent run in VASP 6.6.1 (our patched build) on the structure above, with a Gaussian smearing of 0.08 eV and no spin–orbit coupling. Our own script unfolds its orbitals by projecting them on the host's Bloch states. A doped cell's band edge is where most of the weight of the host's edge state has gone, so the dopant's own states may lie in the gap beyond it. Where the dopant splits degenerate states, an edge or valley is the mean of those that fold onto one k-point of the cell. Changes are from the same cell with no dopant, and an edge's own shift is against the mean potential at the cores of the host's atoms beyond the dopant's neighbours. A share on an atom is that of the weight within all the atoms' spheres. Carriers count as free where over half of their orbital (or 35%, if that gives a whole number of them) lies on the host's few states nearest the edge, or nearly all on its nearest dozen, and the edge itself holds some. Two filled orbitals that share one such state evenly count as one. The plane waves reach 430 eV, with the PAW files C_GW, Mn_pv and Si_GW. Levels are from the doped cell's valence edge, and their ranges are over the k-points that were run. The dopant's own are the states with over a quarter of their weight on it, within the energies that were looked at. For these levels, an edge that isn't well defined is taken as the undoped cell's, aligned by the potential at the cores, or, in a cell with no free carriers or partly filled band, as its lowest empty level, if that is higher.", "known_error": "Which of a dopant's carriers are bound, and its own levels, weren't checked against measurements, and one dopant in a cell can't be a mixture of charge states. Mo on 6.25% of In₂O₃'s In sites has no free electrons here in HSE06, though measured Mo-doped films have 2 to 5×10²⁰ cm⁻³. In our tests on F in ZnO and Al in Si, a cutoff of 620 eV with finer grids moved the meta-GGAs' change of gap, Fermi level and mass by at most 1%. For Al in 54 atoms of Si, a finer k-mesh moved HSE06's by 3%, 1% and under 1%. The array's shape matters. For 147 dopants in two shapes of cell, scaled to one concentration, r²SCAN's change of gap differed by a median of 0.012 eV (28% of it), and for one in ten by over 0.04 eV, or more than its own size. ", "HSE06, a screened hybrid": {"k_mesh": "3×3×3, through Γ", "spin": "It was started with a moment, and the array's moments are all parallel. An edge's level is the two spins' mean.", "outcome": "It gives no free carriers to the host's bands. The Fermi level lies in a partly filled band of the dopant's own making.", "moment_bohr_magnetons": {"cell": 3.0, "in_the_dopant's_sphere": 3.34, "in_its_neighbours'": -0.46}, "undoped_gap_eV": 3.137, "conduction_edge": {"note": "It isn't well defined, since the dopant spreads its weight over levels that lie well apart.", "split_in_the_majority_spin_between": [{"shift_eV": 0.052, "weight_percent": 47}, {"shift_eV": 0.416, "weight_percent": 16}, {"shift_eV": 0.537, "weight_percent": 11}, {"shift_eV": 0.851, "weight_percent": 10}]}, "valence_edge": {"shift_eV": -0.186, "weight_kept_percent": 75, "on_the_dopant_percent": 1.5, "split_in_the_majority_spin_between": [{"shift_eV": -0.198, "weight_percent": 75}, {"shift_eV": 2.326, "weight_percent": 11}], "minority_spin_over_majority_eV": 0.023}, "impurity_bands_in_the_gap": [{"spin": "majority", "range_at_its_few_k_points_eV": [0.87, 2.13], "on_the_dopant_percent": 48, "on_its_neighbours_percent": 30, "can_hold_electrons": 1}, {"spin": "majority", "range_at_its_few_k_points_eV": [1.36, 2.54], "on_the_dopant_percent": 44, "on_its_neighbours_percent": 31, "can_hold_electrons": 1}, {"spin": "majority", "range_at_its_few_k_points_eV": [2.36, 2.54], "on_the_dopant_percent": 38, "on_its_neighbours_percent": 42, "can_hold_electrons": 1}], "dopant's_own_levels": [{"shell": "d", "lies": "in the gap", "spin": "majority", "mean_eV": 1.14, "range_eV": [0.87, 1.66], "filled_percent": 85, "on_the_dopant_percent": 47}, {"shell": "d", "lies": "in the gap", "spin": "majority", "mean_eV": 2.23, "range_eV": [2.13, 2.54], "filled_percent": 0, "on_the_dopant_percent": 46}, {"shell": "d", "lies": "in the gap", "spin": "majority", "mean_eV": 2.4, "range_eV": [2.36, 2.54], "filled_percent": 0, "on_the_dopant_percent": 39}, {"shell": "d", "lies": "in the conduction band", "spin": "minority", "mean_eV": 4.36, "range_eV": [3.2, 5.39], "filled_percent": 0, "on_the_dopant_percent": 63}, {"shell": "d", "lies": "in the conduction band", "spin": "minority", "mean_eV": 5.81, "range_eV": [5.67, 6.05], "filled_percent": 0, "on_the_dopant_percent": 33}], "energies_looked_at_eV": [-1.2, 6.8], "notes": ["Its k-mesh is too coarse to give a wide band's mean level or filling, and may part one such band into several entries."]}, "r²SCAN, a meta-GGA": {"k_mesh": "6×6×6, shifted off Γ", "spin": "It was started with a moment, and the array's moments are all parallel. An edge's level is the two spins' mean.", "outcome": "It gives no free carriers.", "moment_bohr_magnetons": {"cell": 3.0, "in_the_dopant's_sphere": 3.04, "in_its_neighbours'": -0.31}, "undoped_gap_eV": 2.605, "conduction_edge": {"note": "It isn't well defined, since the dopant spreads its weight over levels that lie well apart.", "split_in_the_minority_spin_between": [{"shift_eV": -0.231, "weight_percent": 18}, {"shift_eV": -0.175, "weight_percent": 12}, {"shift_eV": -0.127, "weight_percent": 31}, {"shift_eV": 0.197, "weight_percent": 18}, {"shift_eV": 1.088, "weight_percent": 8}]}, "valence_edge": {"shift_eV": -0.171, "weight_kept_percent": 74, "on_the_dopant_percent": 1.5, "split_in_the_majority_spin_between": [{"shift_eV": -0.18, "weight_percent": 74}, {"shift_eV": 1.914, "weight_percent": 10}], "minority_spin_over_majority_eV": 0.018}, "gap_between_the_cell's_filled_and_empty_bands_at_the_k_points_run_eV": -0.391, "impurity_bands_in_the_gap": [{"spin": "majority", "mean_eV": 1.04, "range_eV": [0.55, 1.58], "filled_percent": 94, "on_the_dopant_percent": 58, "on_its_neighbours_percent": 22, "can_hold_electrons": 1}, {"spin": "majority", "mean_eV": 1.69, "range_eV": [1.19, 2.14], "filled_percent": 6, "on_the_dopant_percent": 49, "on_its_neighbours_percent": 30, "can_hold_electrons": 1}, {"spin": "majority", "mean_eV": 1.94, "range_eV": [1.74, 2.17], "filled_percent": 0, "on_the_dopant_percent": 44, "on_its_neighbours_percent": 37, "can_hold_electrons": 1}, {"spin": "minority", "mean_eV": 2.65, "range_eV": [2.4, 2.76], "filled_percent": 0, "on_the_dopant_percent": 79, "on_its_neighbours_percent": 4, "can_hold_electrons": 1}], "dopant's_own_levels": [{"shell": "d", "lies": "in the valence band", "spin": "majority", "mean_eV": -0.75, "range_eV": [-1.33, -0.17], "filled_percent": 100, "on_the_dopant_percent": 35}, {"shell": "d", "lies": "in the gap", "spin": "majority", "mean_eV": 1.32, "range_eV": [0.55, 2.14], "filled_percent": 54, "on_the_dopant_percent": 54}, {"shell": "d", "lies": "in the gap", "spin": "majority", "mean_eV": 1.93, "range_eV": [1.74, 2.17], "filled_percent": 0, "on_the_dopant_percent": 45}, {"shell": "d", "lies": "in the conduction band", "spin": "minority", "mean_eV": 3.0, "range_eV": [2.4, 3.51], "filled_percent": 0, "on_the_dopant_percent": 76}, {"shell": "d", "lies": "in the conduction band", "spin": "minority", "mean_eV": 4.66, "range_eV": [3.77, 5.55], "filled_percent": 0, "on_the_dopant_percent": 34}], "energies_looked_at_eV": [-1.2, 6.3], "notes": ["The cell's own gap is negative, as its filled and empty bands overlap."]}, "TASK, a meta-GGA made for band gaps": {"k_mesh": "6×6×6, shifted off Γ", "spin": "It was started with a moment, and the array's moments are all parallel. An edge's level is the two spins' mean.", "outcome": "It gives no free carriers.", "moment_bohr_magnetons": {"cell": 3.0, "in_the_dopant's_sphere": 3.3, "in_its_neighbours'": -0.5}, "undoped_gap_eV": 2.955, "conduction_edge": {"note": "It isn't well defined, since the dopant spreads its weight over levels that lie well apart.", "split_in_the_minority_spin_between": [{"shift_eV": -0.107, "weight_percent": 62}, {"shift_eV": 0.022, "weight_percent": 15}]}, "valence_edge": {"shift_eV": -0.175, "weight_kept_percent": 73, "on_the_dopant_percent": 1.6, "split_in_the_majority_spin_between": [{"shift_eV": -0.179, "weight_percent": 73}, {"shift_eV": 2.01, "weight_percent": 12}], "minority_spin_over_majority_eV": 0.007}, "gap_between_the_cell's_filled_and_empty_bands_at_the_k_points_run_eV": -0.388, "impurity_bands_in_the_gap": [{"spin": "majority", "mean_eV": 0.9, "range_eV": [0.35, 1.54], "filled_percent": 94, "on_the_dopant_percent": 53, "on_its_neighbours_percent": 25, "can_hold_electrons": 1}, {"spin": "majority", "mean_eV": 1.65, "range_eV": [1.15, 2.22], "filled_percent": 6, "on_the_dopant_percent": 46, "on_its_neighbours_percent": 33, "can_hold_electrons": 1}, {"spin": "majority", "mean_eV": 1.94, "range_eV": [1.67, 2.22], "filled_percent": 0, "on_the_dopant_percent": 41, "on_its_neighbours_percent": 40, "can_hold_electrons": 1}], "dopant's_own_levels": [{"shell": "d", "lies": "in the valence band", "spin": "majority", "mean_eV": -0.84, "range_eV": [-1.45, -0.19], "filled_percent": 100, "on_the_dopant_percent": 33}, {"shell": "d", "lies": "in the gap", "spin": "majority", "mean_eV": 1.22, "range_eV": [0.35, 1.93], "filled_percent": 54, "on_the_dopant_percent": 50}, {"shell": "d", "lies": "in the gap", "spin": "majority", "mean_eV": 1.93, "range_eV": [1.67, 2.22], "filled_percent": 0, "on_the_dopant_percent": 42}, {"shell": "d", "lies": "in the conduction band", "spin": "minority", "mean_eV": 3.61, "range_eV": [2.96, 4.14], "filled_percent": 0, "on_the_dopant_percent": 76}, {"shell": "d", "lies": "in the conduction band", "spin": "minority", "mean_eV": 5.25, "range_eV": [4.39, 6.15], "filled_percent": 0, "on_the_dopant_percent": 39}], "energies_looked_at_eV": [-1.1, 6.6], "notes": ["The cell's own gap is negative, as its filled and empty bands overlap."]}, "LAK, a meta-GGA made for gaps and bonding": {"k_mesh": "6×6×6, shifted off Γ", "spin": "It was started with a moment, and the array's moments are all parallel. An edge's level is the two spins' mean.", "outcome": "It gives no free carriers.", "moment_bohr_magnetons": {"cell": 3.0, "in_the_dopant's_sphere": 3.11, "in_its_neighbours'": -0.36}, "undoped_gap_eV": 3.008, "conduction_edge": {"note": "It isn't well defined, since the dopant spreads its weight over levels that lie well apart.", "split_in_the_minority_spin_between": [{"shift_eV": -0.24, "weight_percent": 33}, {"shift_eV": -0.15, "weight_percent": 25}, {"shift_eV": 0.181, "weight_percent": 21}, {"shift_eV": 1.083, "weight_percent": 8}]}, "valence_edge": {"shift_eV": -0.172, "weight_kept_percent": 75, "on_the_dopant_percent": 1.6, "split_in_the_majority_spin_between": [{"shift_eV": -0.178, "weight_percent": 75}, {"shift_eV": 2.099, "weight_percent": 11}], "minority_spin_over_majority_eV": 0.011}, "gap_between_the_cell's_filled_and_empty_bands_at_the_k_points_run_eV": -0.395, "impurity_bands_in_the_gap": [{"spin": "majority", "mean_eV": 1.14, "range_eV": [0.64, 1.72], "filled_percent": 94, "on_the_dopant_percent": 58, "on_its_neighbours_percent": 23, "can_hold_electrons": 1}, {"spin": "majority", "mean_eV": 1.82, "range_eV": [1.33, 2.31], "filled_percent": 6, "on_the_dopant_percent": 50, "on_its_neighbours_percent": 30, "can_hold_electrons": 1}, {"spin": "majority", "mean_eV": 2.07, "range_eV": [1.87, 2.32], "filled_percent": 0, "on_the_dopant_percent": 45, "on_its_neighbours_percent": 37, "can_hold_electrons": 1}, {"spin": "minority", "mean_eV": 3.02, "range_eV": [2.79, 3.14], "filled_percent": 0, "on_the_dopant_percent": 80, "on_its_neighbours_percent": 3, "can_hold_electrons": 1}], "dopant's_own_levels": [{"shell": "d", "lies": "in the valence band", "spin": "majority", "mean_eV": -0.8, "range_eV": [-1.35, -0.19], "filled_percent": 100, "on_the_dopant_percent": 34}, {"shell": "d", "lies": "in the gap", "spin": "majority", "mean_eV": 1.44, "range_eV": [0.64, 2.31], "filled_percent": 54, "on_the_dopant_percent": 55}, {"shell": "d", "lies": "in the gap", "spin": "majority", "mean_eV": 2.05, "range_eV": [1.87, 2.32], "filled_percent": 0, "on_the_dopant_percent": 46}, {"shell": "d", "lies": "in the conduction band", "spin": "minority", "mean_eV": 3.36, "range_eV": [2.79, 3.88], "filled_percent": 0, "on_the_dopant_percent": 78}, {"shell": "d", "lies": "in the conduction band", "spin": "minority", "mean_eV": 5.06, "range_eV": [4.17, 5.95], "filled_percent": 0, "on_the_dopant_percent": 34}], "energies_looked_at_eV": [-1.2, 6.7], "notes": ["The cell's own gap is negative, as its filled and empty bands overlap."]}, "agreement": "The methods agree on the number of free carriers."}, "run_times": ["PBEsol relaxation of a doped cell in VASP, 14 runs (72 atoms): 368 to 965 s each on 8 vCPUs (AMD EPYC, Intel Xeon).", "r²SCAN relaxation of a doped cell in VASP, 5 runs (72 atoms): 599 to 1,982 s each on 32 vCPUs (AMD EPYC, Intel Xeon).", "r²SCAN relaxation of a doped cell in VASP, 3 runs (32 atoms): 358 to 550 s each on 16 vCPUs (AMD EPYC).", "r²SCAN stress of the doped cell in VASP (32 atoms): 509 s on 16 vCPUs (AMD EPYC).", "r²SCAN stress of the undoped cell in VASP (32 atoms): 356 s on 8 vCPUs (AMD EPYC).", "r²SCAN bands of the doped cell in VASP (32 atoms): 659 s on 16 vCPUs (AMD EPYC).", "r²SCAN bands of the undoped cell in VASP (32 atoms): 197 s on 16 vCPUs (AMD EPYC).", "TASK bands of the doped cell in VASP (32 atoms): 537 s on 16 vCPUs (AMD EPYC).", "TASK bands of the undoped cell in VASP (32 atoms): 255 s on 16 vCPUs (AMD EPYC).", "LAK bands of the doped cell in VASP (32 atoms): 759 s on 16 vCPUs (AMD EPYC).", "LAK bands of the undoped cell in VASP (32 atoms): 255 s on 16 vCPUs (AMD EPYC).", "HSE06 bands of the doped cell in VASP (32 atoms): 1,742 s on 32 vCPUs (Intel Xeon).", "HSE06 bands of the undoped cell in VASP (32 atoms): 1,070 s on 32 vCPUs (Intel Xeon)."]}